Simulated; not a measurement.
{"formula": "Sc2Mg2Zn15", "space_group": "R-3m", "property": "electric field gradients and quadrupole couplings", "method": {"name": "r²SCAN", "program": "dft", "known_error": "In our tests on 74 crystals, 83 quadrupole couplings of various elements lay typically 10% from the measured ones, and within 25% four times in five, though small ones can be far off."}, "notes": ["The gradients are for atoms at rest. Vzz is the tensor's principal value of largest size. A coupling is the size of eQVzz/h, for the isotope's tabulated quadrupole moment Q (Stone, IAEA, INDC(NDS)-0833, 2021). A site's number counts its element's sites in the structure's order."], "caution": "Some of these results are doubtful; see the notes after them.", "values": {"sites": {"Sc": {"Vzz_1e21_V_per_m2": 0.14, "asymmetry": 0.0, "Vzz_axis": "along c (towards a neighbouring Mg)", "isotope": "45Sc", "quadrupole_coupling_size_MHz": 0.734, "highest_NQR_line_MHz": 0.157}, "Mg": {"Vzz_1e21_V_per_m2": 0.13, "asymmetry": 0.0, "isotope": "25Mg", "quadrupole_coupling_size_MHz": 0.627, "highest_NQR_line_MHz": 0.188}, "Zn1": {"Vzz_1e21_V_per_m2": -0.52, "asymmetry": 0.3, "isotope": "67Zn", "quadrupole_coupling_size_MHz": 1.54, "highest_NQR_line_MHz": 0.455}, "Zn2": {"Vzz_1e21_V_per_m2": -1.93, "asymmetry": 0.83, "isotope": "67Zn", "quadrupole_coupling_size_MHz": 5.7, "highest_NQR_line_MHz": 1.55}, "Zn3": {"Vzz_1e21_V_per_m2": 1.63, "asymmetry": 0.01, "isotope": "67Zn", "quadrupole_coupling_size_MHz": 4.81, "highest_NQR_line_MHz": 1.44}}}, "structure": {"cell": {"a": 8.86, "c": 12.977}, "sites": [["Sc", "6c", 0, 0, 0.3441], ["Mg", "6c", 0, 0, 0.106], ["Zn", "9d", 0.5, 0, 0.5], ["Zn", "18f", 0.3019, 0, 0], ["Zn", "18h", 0.1599, 0.8401, 0.4839]], "relaxed_in": "r²SCAN", "starting_structure": "a calculated one from the Alexandria database"}, "ground_state": {"method": "r²SCAN", "program": "dft", "energy_above_hull_meV_per_atom": 38, "magnetic_order": "none"}, "notes_on_the_results": {"notes": ["At Mg, Zn1, Zn2 and Zn3, a coarser mesh of k-points may change the gradient by up to a quarter, or by 0.04 × 10²¹ V/m² where it is small.", "Where the asymmetry is near 1, Vzz's sign and axis say little."]}, "run_times": {"this_property": ["r²SCAN single point with electric field gradients, 2 runs (19 atoms): 10 s (400 k-points) and 36 s (686 k-points) on 16 vCPUs."]}}